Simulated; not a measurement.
{"formula": "SrPbO3", "space_group": "Pnma", "property": "relaxed structure and ground state", "method": {"name": "HSEsol", "program": "dft", "in_general": "The crystal is relaxed with density functional theory in a plane-wave PAW code, using HSEsol, a hybrid of PBEsol with a quarter of exact exchange at short range, with spin. DFT starts from a learned potential's guess (PET-MAD or PET-OMat) where that lies near the starting structure, and from the starting structure too where the guess goes far. A few collinear magnetic orders are tried wherever a moment survives, and the relaxation keeps the starting symmetry unless such an order lowers it. All this is at 0 K, for perfectly ordered crystals, without zero-point energy, spin–orbit coupling, a Hubbard U or long-range dispersion forces. Here r²SCAN relaxes each crystal first and searches its magnetic orders. HSEsol then relaxes it again on a coarser k-mesh, and its energy is corrected to the usual mesh by the change that r²SCAN shows between the two. In HSE06, where we tested it, that leaves an error of about 2 meV per atom in an insulator, and up to 20 in a metal. Where both functionals give a crystal no moments and a gap of over 0.15 eV, and r²SCAN shows that the coarser mesh displaces its structure, that is corrected in the same way.", "caveats": ["HSEsol keeps HSE06's screening length, which HSE06's authors chose partly by its agreement with 13 solids' measured band gaps, and this crystal may have been among them."]}, "structure": {"cell": {"a": 5.93, "b": 8.244, "c": 5.799}, "sites": [["Sr", "4c", 0.048, 0.25, 0.4875], ["Pb", "4a", 0, 0, 0], ["O", "4c", 0.4652, 0.25, 0.5951], ["O", "8d", 0.2055, 0.5502, 0.7028]], "relaxed_in": "HSEsol", "starting_structure": "a measured one from the Crystallography Open Database", "before_relaxation": {"space_group": "Pnma", "cell": {"a": 5.964, "b": 8.32, "c": 5.86}, "sites": [["Sr", "4c", 0.0453, 0.25, 0.4879], ["Pb", "4a", 0, 0, 0], ["O", "4c", 0.4654, 0.25, 0.6129], ["O", "8d", 0.204, 0.553, 0.7046]]}}, "values": {"volume_Å3_per_atom": 14.17, "density_g_per_cm3": 8.03, "formation_energy_eV_per_atom": -1.803, "band_gap_eV": 1.52, "least_direct_gap_eV": 1.52, "magnetic_order": "none"}, "measured": ["Measured at an unlisted temperature: a = 5.964 Å, b = 8.320 Å and c = 5.860 Å (Zeitschrift für Naturforschung B 30, 277, 1975; COD 2002889). The relaxed volume is 2.5% smaller. In the measured cell, the relaxed fractional coordinates put every atom within 0.11 Å of its measured place."], "notes_on_the_results": {"notes": ["Relaxed SrPbO₃: space group Pnma, 20 atoms in the primitive cell, 14.17 Å³ per atom, 8.03 g/cm³", "Neighbours: Sr has 8 O at 2.47 to 2.92 Å [2 more O at 3.41 to 3.51 Å]. Pb has 6 O (2 at 2.14 and 4 at 2.15 Å) [PbO₆ octahedron]. O1 has 2 Pb at 2.14 Å (148° apart) and 2 Sr at 2.47 and 2.55 Å. O2 has 2 Pb at 2.15 Å (150° apart) and 3 Sr (1 at 2.49, 1 at 2.75 and 1 at 2.92 Å). The shortest Sr–Pb distance is 3.38 Å.", "Formation energy: −1.803 eV per atom, from fcc Sr (space group Fm-3m, ferromagnetic in the lowest state that our search found in HSEsol, unlike the real metal), fcc Pb (space group Fm-3m) and O₂ molecules.", "Magnetism: no moments.", "r²SCAN had relaxed the crystal to 14.76 Å³ per atom.", "Band gap (HSEsol): 1.52 eV, direct, at Γ. On this structure r²SCAN's gap is 1.10 eV, and direct."]}, "run_times": {"this_calculation": ["r²SCAN single point, 3 runs (20 atoms): from 8 s (24 k-points) to 21 s (144 k-points) on 4 vCPUs (Intel Xeon), summing to 48 s.", "r²SCAN single point (20 atoms, 192 k-points): 14 s on 16 vCPUs (AMD EPYC).", "r²SCAN relaxation (20 atoms, 36 k-points, 5 steps): 5 s on 16 vCPUs (AMD EPYC).", "HSEsol relaxation (20 atoms, 24 k-points, 6 steps): 4.9 min on 16 vCPUs (AMD EPYC).", "r²SCAN single point with band energies (20 atoms, 36 k-points, bands at 72 k-points): 11 s on 16 vCPUs (AMD EPYC).", "r²SCAN single point with band energies (20 atoms, 36 k-points, bands at 18 k-points): 11 s on 4 vCPUs (Intel Xeon).", "HSEsol single point with band energies (20 atoms, 64 k-points, bands at 2 k-points): 2.2 min on 16 vCPUs (Intel Xeon).", "Together these used 2.1 vCPU-hours."]}}